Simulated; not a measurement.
{"formula": "RhAl6", "space_group": "Cmcm", "property": "electric field gradients and quadrupole couplings", "method": {"name": "r²SCAN", "program": "dft", "known_error": "In our tests on 74 crystals, 83 quadrupole couplings of various elements lay typically 10% from the measured ones, and within 25% four times in five, though small ones can be far off."}, "notes": ["The gradients are for atoms at rest. Vzz is the tensor's principal value of largest size. A coupling is the size of eQVzz/h, for the isotope's tabulated quadrupole moment Q (Stone, IAEA, INDC(NDS)-0833, 2021). A site's number counts its element's sites in the structure's order."], "caution": "Some of these results are doubtful; see the notes after them.", "structure": {"cell": {"a": 7.476, "b": 6.492, "c": 8.961}, "sites": [["Rh", "4c", 0, 0.0324, 0.25], ["Al", "8e", 0.1838, 0, 0], ["Al", "8f", 0, 0.3591, 0.1], ["Al", "8g", 0.1793, 0.6954, 0.25]], "relaxed_in": "r²SCAN", "starting_structure": "a calculated one from the Alexandria database"}, "values": {"sites": {"Rh": {"Vzz_1e21_V_per_m2": 2.83, "asymmetry": 0.65}, "Al1": {"Vzz_1e21_V_per_m2": 1.82, "asymmetry": 0.33, "Vzz_axis": "along b", "isotope": "27Al", "quadrupole_coupling_size_MHz": 6.46, "highest_NQR_line_MHz": 1.9}, "Al2": {"Vzz_1e21_V_per_m2": -1.84, "asymmetry": 0.55, "Vzz_axis": "towards a neighbouring Rh", "isotope": "27Al", "quadrupole_coupling_size_MHz": 6.52, "highest_NQR_line_MHz": 1.86}, "Al3": {"Vzz_1e21_V_per_m2": -2.75, "asymmetry": 0.44, "Vzz_axis": "at 16° to its shortest bond (to Rh)", "isotope": "27Al", "quadrupole_coupling_size_MHz": 9.73, "highest_NQR_line_MHz": 2.82}}}, "ground_state": {"method": "r²SCAN", "program": "dft", "energy_above_hull_meV_per_atom": 55, "magnetic_order": "none"}, "notes_on_the_results": {"notes": ["By Löwdin's projections, Al1's p orbital along the axis of Vzz holds 0.69 electrons, and the two across it 0.76 each on average; Al2's p orbital along the axis of Vzz holds 0.76 electrons, and the two across it 0.69 each on average; Al3's p orbital along the axis of Vzz holds 0.78 electrons, and the two across it 0.62 each on average. These counts move charge from anions to cations, so they compare only between sites with like neighbours, and to about 0.03 electron. In our tests an imbalance of under 0.2 electron followed the gradient poorly.", "At Rh, a coarser mesh of k-points may change the gradient by up to a quarter, or by 0.04 × 10²¹ V/m² where it is small."]}, "run_times": {"this_property": ["r²SCAN single point with electric field gradients, 2 runs (14 atoms): 6 s (400 k-points) and 10 s (980 k-points) on 16 vCPUs (AMD EPYC).", "r²SCAN single point (14 atoms, 400 k-points): 7 s on 16 vCPUs (AMD EPYC).", "Together these used 6.1 vCPU-minutes."]}}